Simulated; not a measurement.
{"material": "amorphous SiO₂/largely crystalline HfO₂ with an oxide layer of 50% Ga and 50% Sn, at 3.6×10¹⁴ cations/cm²", "family": "thinner and thicker dipole layers between amorphous silica and largely crystalline hafnia", "design": {"dopant": "Sn", "codopant": "Ga", "share": 50, "cations": 4}, "added_cations_1e14_per_cm2": {"Ga": 1.81, "Sn": 1.81}, "method": "Learned potentials made this structure. NEP89 quenched the two films, and PET-MAD relaxed them, and then, with every mass set to 25 u, melted the middle of the stack at 5000 K, held it at 3200 K for 4.5 ps, cooled it to 1400 K in 9 ps and then to 100 K, and relaxed it. r²SCAN at 500 eV (PAW, Γ point, dipole correction) then relaxed it for up to 12 steps, towards 0.12 eV/Å. Atoms tagged 0 stayed where the potentials put them, and those tagged 2 moved as one body. The undoped stacks' and crystalline oxides' values were calculated beforehand in the DFT code, with the same PAW files. A threshold shift is the vacuum step of a blank, which is the same stack with a layer of HfO₂, less this stack's. The blank's layer has as many cations as this one. What HSE06 adds to the blank is taken from a blank with eight. No cell was tested for whether bonds still join the silica to the hafnia.", "check_against_measurements": "At this dose the method failed its check. With La, Al and Y, mean shifts from the blank were 0.165 V off, where predicting no shift gives 0.166, though the three came out in the measured order. From the stack with no layer, which wasn't the check's zero, they were 0.05 V off. The measured values were interpolated or scaled from other doses, and the other elements and quantities are unchecked at this one. No measured shift was compared for Ga. No measured shift was compared for Sn.", "limits": "There is no silicon channel, gate metal or fixed charge, and the layer was put at the interface by hand. The potentials have no explicit long-range electrostatics. PET-MAD's energies favour large dipoles more than r²SCAN's do, so it probably exaggerates differences between layers. The slab's free faces can set its gap. The melt's height is fixed by an assumed volume for each oxide, which the added thickness mostly repeats.", "note": "This is one small glass. Its step scatters from glass to glass by 0.6 to 1.2 V, depending on the layer, so only the mean of many is a prediction. A state's shares are as the DFT code divides it among the atoms, and another division would give other shares.", "zero_of_the_shifts": "The blank only adds HfO₂ to HfO₂, which should shift nothing, yet its vacuum step lies 0.21 ± 0.05 V from that of the stack with no layer, for an unknown cause. So the zero of these shifts is unsure by about that much, and those from the blank were mostly more negative than the measured ones.", "threshold_shift_of_all_cells_V": {"mean": 0.028, "standard_error": 0.079, "cells": 119, "mean_from_the_stack_with_no_layer": 0.277}, "r2SCAN": {"vacuum_step_hafnia_less_silica_eV": -1.699, "slab_gap_eV": 2.977, "highest_filled_state_shares": {"O": 0.95, "Si": 0.0, "Hf": 0.05, "Sn": 0.0, "Ga": 0.0}, "lowest_empty_state_shares": {"O": 0.56, "Si": 0.02, "Hf": 0.05, "Sn": 0.33, "Ga": 0.04}, "threshold_shift_V": 0.37, "largest_force_left_eV_per_angstrom": 0.032, "dopants": {"Ga": {"effective_coordination_number": 3.41, "oxygen_bond_angstrom": 1.834, "share_of_its_oxygens_on_Si": 0.88, "share_of_its_oxygens_on_Hf": 0.25}, "Sn": {"effective_coordination_number": 4.23, "oxygen_bond_angstrom": 1.99, "share_of_its_oxygens_on_Si": 0.38, "share_of_its_oxygens_on_Hf": 0.62}}, "Si_O_Si_bridges": 41, "oxygens_on_one_Si": 14, "O_O_bonds": 0}, "structure_from_the_learned_potentials": {"cell_angstrom": [10.5, 10.5, 27.0], "elements": "O Si O O Si O O O Si O O O Si Si O O Si O O Si Si Si O O O O O O O Si Si O O Si O Si Si O Si O O O O O O O Si O O Si O Si O Si O Si O O O Si O O O Si O O Si Si O O O O O O Hf O O Hf O Hf O Hf O O Hf O O O O O O Hf O O Hf Hf O O Hf O Hf O O O O O O Hf Hf Hf O Hf O Hf Hf O Hf O O O O Hf O O O Hf Hf O O Hf O O O Hf O O Hf O O O Hf O O O O O O Sn Sn O O O Ga Ga O", "tags": "11101001111001111000000001101101110011010000100011111010011010010000101122212222121121212211212111112211211111222112112211221221122212111222122111111111111", "positions_angstrom": [[3.146, 9.44, 15.625], [9.668, 9.785, 11.783], [5.964, 6.144, 8.925], [5.727, 4.44, 7.105], [1.583, 7.796, 11.6], [9.86, 3.636, 5.706], [4.069, 10.345, 7.444], [0.337, 8.688, 12.137], [0.754, 1.913, 11.598], [6.711, 3.694, 9.296], [7.513, 7.941, 10.2], [3.89, 1.062, 5.102], [5.192, 7.603, 5.89], [5.695, 1.251, 10.899], [0.717, 5.184, 9.924], [3.179, 5.806, 8.96], [1.619, 6.25, 9.083], [2.062, 2.992, 5.454], [9.553, 6.292, 5.864], [6.739, 4.906, 8.263], [4.602, 10.347, 5.899], [10.162, 10.208, 6.332], [0.714, 2.523, 7.642], [4.682, 3.587, 5.018], [3.867, 2.398, 7.36], [8.296, 9.382, 12.662], [2.172, 1.58, 12.292], [0.279, 1.008, 5.534], [8.926, 2.264, 9.104], [8.486, 8.682, 9.191], [3.622, 2.554, 5.741], [1.55, 7.67, 9.964], [3.818, 1.391, 14.347], [8.15, 5.25, 12.209], [6.201, 0.14, 6.067], [4.479, 6.776, 8.734], [3.755, 6.685, 17.372], [0.732, 1.623, 10.014], [4.22, 1.172, 8.386], [3.27, 0.544, 9.627], [7.399, 4.626, 5.13], [4.439, 8.884, 5.192], [8.222, 4.952, 7.577], [5.248, 6.187, 5.095], [5.519, 10.155, 11.191], [1.017, 6.368, 7.571], [5.783, 4.693, 5.513], [9.318, 7.638, 8.199], [9.663, 5.865, 12.143], [0.465, 5.116, 11.539], [4.735, 2.104, 11.931], [3.487, 2.226, 13.004], [0.532, 3.525, 11.944], [8.778, 4.847, 6.03], [7.211, 1.81, 11.113], [7.301, 9.563, 6.569], [8.658, 9.953, 5.791], [3.284, 3.784, 13.421], [1.633, 6.21, 12.092], [10.303, 7.266, 6.955], [5.53, 1.486, 9.27], [10.142, 0.188, 7.886], [4.367, 7.405, 7.26], [7.855, 2.939, 10.12], [7.586, 9.566, 8.172], [0.325, 8.695, 6.301], [10.347, 1.604, 8.653], [0.586, 2.57, 6.026], [8.404, 4.159, 11.006], [6.732, 8.081, 6.167], [9.385, 9.653, 10.189], [4.42, 7.932, 9.851], [8.944, 9.283, 19.968], [5.444, 6.56, 20.167], [1.945, 8.034, 21.553], [7.207, 10.374, 18.381], [3.686, 1.638, 21.977], [0.191, 0.198, 20.447], [5.437, 4.031, 19.97], [0.191, 5.447, 20.454], [1.702, 4.121, 16.157], [5.446, 8.034, 21.558], [7.663, 7.765, 15.195], [1.974, 0.98, 16.938], [7.192, 0.196, 20.454], [5.175, 7.209, 16.712], [7.19, 1.636, 21.982], [7.093, 5.197, 18.321], [0.194, 9.329, 21.92], [1.942, 6.56, 20.165], [5.729, 8.813, 13.418], [8.896, 3.86, 17.869], [1.941, 1.31, 20.161], [0.289, 5.042, 18.303], [8.938, 2.783, 21.558], [0.437, 6.111, 16.534], [3.853, 6.535, 13.958], [7.143, 1.156, 14.518], [6.914, 3.179, 14.729], [5.632, 2.233, 16.302], [1.938, 2.782, 21.554], [7.197, 9.33, 21.93], [5.792, 10.106, 16.212], [0.16, 10.284, 18.395], [3.694, 6.89, 21.977], [3.711, 2.678, 17.743], [3.468, 8.021, 18.235], [5.501, 3.732, 17.83], [1.932, 9.564, 17.716], [7.143, 6.387, 16.5], [0.19, 1.635, 21.978], [3.692, 5.447, 20.452], [8.943, 6.56, 20.166], [5.501, 8.965, 17.906], [1.67, 3.108, 17.846], [8.941, 1.313, 20.165], [7.325, 1.16, 16.802], [2.936, 8.68, 12.086], [3.696, 9.332, 21.928], [0.195, 6.888, 21.981], [10.312, 2.492, 17.952], [9.066, 9.097, 17.84], [5.449, 9.281, 19.972], [5.442, 1.309, 20.168], [7.025, 6.387, 12.27], [8.945, 8.034, 21.555], [7.191, 5.445, 20.455], [7.371, 7.9, 17.911], [8.987, 5.511, 16.508], [3.691, 0.196, 20.451], [7.182, 4.078, 21.932], [1.948, 9.281, 19.967], [0.278, 8.053, 17.208], [5.438, 2.784, 21.556], [8.614, 10.139, 16.175], [3.911, 10.417, 18.212], [3.922, 1.001, 16.303], [8.932, 4.033, 19.973], [7.196, 6.886, 21.982], [1.938, 4.031, 19.971], [7.333, 9.594, 14.524], [0.184, 4.078, 21.928], [3.687, 4.081, 21.928], [3.983, 5.338, 18.241], [2.556, 6.514, 16.333], [6.068, 4.668, 15.97], [0.676, 5.978, 14.592], [3.845, 8.466, 14.03], [2.478, 5.218, 14.508], [7.2, 2.612, 18.279], [8.322, 2.881, 16.052], [10.156, 0.807, 12.177], [3.918, 9.538, 10.435], [6.834, 8.156, 11.848], [7.826, 4.307, 13.488]]}, "structure_after_r2SCAN": {"cell_angstrom": [10.5, 10.5, 27.0], "elements": "O Si O O Si O O O Si O O O Si Si O O Si O O Si Si Si O O O O O O O Si Si O O Si O Si Si O Si O O O O O O O Si O O Si O Si O Si O Si O O O Si O O O Si O O Si Si O O O O O O Hf O O Hf O Hf O Hf O O Hf O O O O O O Hf O O Hf Hf O O Hf O Hf O O O O O O Hf Hf Hf O Hf O Hf Hf O Hf O O O O Hf O O O Hf Hf O O Hf O O O Hf O O Hf O O O Hf O O O O O O Sn Sn O O O Ga Ga O", "tags": "11101001111001111000000001101101110011010000100011111010011010010000101122212222121121212211212111112211211111222112112211221221122212111222122111111111111", "positions_angstrom": [[3.521, 9.041, 15.513], [9.839, 9.667, 11.723], [5.965, 6.147, 8.911], [5.727, 4.44, 7.105], [1.743, 7.694, 11.531], [9.86, 3.636, 5.706], [4.069, 10.345, 7.444], [0.52, 8.599, 12.077], [0.89, 1.808, 11.603], [6.755, 3.749, 9.371], [7.544, 7.872, 10.124], [3.89, 1.062, 5.102], [5.192, 7.603, 5.89], [5.833, 1.147, 10.775], [0.825, 5.074, 9.892], [3.221, 5.75, 8.911], [1.664, 6.183, 9.044], [2.062, 2.992, 5.454], [9.553, 6.292, 5.864], [6.739, 4.906, 8.263], [4.602, 10.347, 5.899], [10.162, 10.208, 6.332], [0.714, 2.523, 7.642], [4.682, 3.587, 5.018], [3.867, 2.398, 7.36], [8.517, 9.121, 12.557], [2.319, 1.398, 12.249], [0.279, 1.008, 5.534], [8.897, 2.234, 8.954], [8.509, 8.678, 9.165], [3.622, 2.554, 5.741], [1.608, 7.604, 9.907], [4.106, 1.003, 14.186], [8.407, 5.035, 12.171], [6.201, 0.14, 6.067], [4.479, 6.776, 8.734], [4.248, 6.24, 17.194], [0.721, 1.608, 10.014], [4.22, 1.172, 8.386], [3.307, 0.56, 9.642], [7.399, 4.626, 5.13], [4.439, 8.884, 5.192], [8.222, 4.952, 7.577], [5.248, 6.187, 5.095], [5.627, 10.079, 11.084], [1.017, 6.368, 7.571], [5.783, 4.693, 5.513], [9.318, 7.638, 8.199], [9.871, 5.738, 12.136], [0.673, 5.005, 11.517], [4.889, 1.967, 11.812], [3.703, 1.935, 12.922], [0.78, 3.428, 11.971], [8.778, 4.847, 6.03], [7.332, 1.726, 11.018], [7.301, 9.563, 6.569], [8.658, 9.953, 5.791], [3.644, 3.474, 13.389], [1.843, 6.117, 11.993], [10.303, 7.266, 6.955], [5.603, 1.446, 9.171], [10.142, 0.188, 7.886], [4.367, 7.405, 7.26], [7.926, 2.897, 10.05], [7.586, 9.566, 8.172], [0.325, 8.695, 6.301], [10.347, 1.604, 8.653], [0.586, 2.57, 6.026], [8.678, 3.979, 10.953], [6.732, 8.081, 6.167], [9.47, 9.589, 10.151], [4.403, 7.904, 9.853], [9.442, 8.778, 19.764], [5.942, 6.055, 19.963], [2.443, 7.529, 21.349], [7.696, 9.905, 18.175], [4.184, 1.133, 21.773], [0.689, -0.307, 20.243], [5.936, 3.526, 19.767], [0.689, 4.942, 20.25], [2.108, 3.742, 16.011], [5.945, 7.528, 21.354], [8.036, 7.29, 14.907], [2.438, 0.575, 16.804], [7.69, -0.309, 20.25], [5.659, 6.753, 16.532], [7.688, 1.131, 21.778], [7.572, 4.73, 18.11], [0.692, 8.824, 21.716], [2.44, 6.054, 19.961], [5.996, 8.521, 13.275], [9.367, 3.406, 17.664], [2.439, 0.805, 19.957], [0.749, 4.564, 18.132], [9.436, 2.278, 21.354], [0.878, 5.663, 16.39], [4.168, 6.253, 13.711], [7.578, 0.74, 14.36], [7.33, 2.748, 14.548], [6.106, 1.781, 16.124], [2.437, 2.277, 21.35], [7.696, 8.824, 21.726], [6.228, 9.669, 16.03], [0.641, 9.819, 18.19], [4.192, 6.385, 21.773], [4.176, 2.248, 17.528], [3.969, 7.572, 18.057], [5.98, 3.28, 17.636], [2.418, 9.114, 17.516], [7.612, 5.924, 16.247], [0.689, 1.13, 21.774], [4.19, 4.942, 20.248], [9.441, 6.055, 19.962], [5.994, 8.5, 17.713], [2.116, 2.634, 17.644], [9.439, 0.808, 19.961], [7.823, 0.733, 16.607], [3.086, 8.567, 12.054], [4.194, 8.827, 21.724], [0.694, 6.382, 21.777], [10.755, 2.017, 17.73], [9.551, 8.646, 17.638], [5.948, 8.776, 19.768], [5.94, 0.804, 19.964], [7.215, 6.087, 12.143], [9.443, 7.528, 21.351], [7.69, 4.94, 20.251], [7.876, 7.435, 17.647], [9.457, 5.073, 16.324], [4.19, -0.309, 20.247], [7.68, 3.573, 21.728], [2.446, 8.776, 19.763], [0.755, 7.603, 17.022], [5.936, 2.279, 21.352], [9.058, 9.674, 15.97], [4.4, 9.966, 18.015], [4.369, 0.592, 16.143], [9.431, 3.528, 19.77], [7.694, 6.381, 21.778], [2.437, 3.526, 19.767], [7.668, 9.173, 14.42], [0.682, 3.573, 21.724], [4.185, 3.576, 21.725], [4.471, 4.883, 18.045], [3.033, 6.103, 16.166], [6.476, 4.219, 15.789], [1.063, 5.614, 14.442], [4.112, 8.168, 13.832], [2.876, 4.916, 14.384], [7.688, 2.149, 18.091], [8.762, 2.475, 15.846], [10.301, 0.683, 12.174], [4.008, 9.537, 10.388], [7.048, 7.85, 11.806], [8.173, 4.077, 13.451]]}, "run_times": ["melt and quench of 2 cells with the learned potential PET-MAD, 64 runs (155 atoms): 1,915 to 4,981 s each on 4 vCPUs (AMD EPYC, Intel Xeon).", "r²SCAN relaxation, 128 runs (155 atoms): 108 to 999 s each on 16 vCPUs (AMD EPYC, Intel Xeon).", "HSE06 single point, 4 runs (155 atoms): 549 to 798 s each on 16 vCPUs (AMD EPYC, Intel Xeon)."]}